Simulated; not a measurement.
{"formula": "Cs2DyCl5", "space_group": "Pnma", "property": "effective masses", "method": {"name": "r²SCAN+rVV10 without spin–orbit coupling or phonons, as the bare bands' conductivity masses, averaged over each edge's carriers at 300 K", "program": "Our DFT code and BoltzTraP2 26.3.1"}, "notes": ["A carrier's mass is the harmonic mean over directions.", "The distance to the next band is the least at one k-point, among the states within 0.1 eV of the edge.", "Real 4f levels, which are left out, can lie within the gap, and then take the place of a band edge.", "Values are capped at 50 mₑ. A heavier mass is only rough, and the interpolation's noise can make it far too light.", "The remaining notes are on the crystal's structure and ground state.", "Dy is calculated as trivalent, with its 4f electrons held in the core, so their moment and levels are left out. Its PAW file is pslibrary's, regenerated with an added f projector that was set by agreement with VASP.", "The gap in r²SCAN+rVV10 is usually too narrow, but the 4f levels that are left out, above all Pr's and Tb's, can really lie inside a wide gap, and make the real one narrower still."], "caution": "Some of these results are doubtful; see the notes after them.", "structure": {"cell": {"a": 9.359, "b": 7.399, "c": 15.139}, "sites": [["Cs", "4c", 0.029, 0.25, 0.2087], ["Cs", "4c", 0.3299, 0.25, 0.9157], ["Dy", "4c", 0.3162, 0.25, 0.5668], ["Cl", "4a", 0, 0, 0], ["Cl", "4c", 0.205, 0.25, 0.4075], ["Cl", "4c", 0.4837, 0.25, 0.7029], ["Cl", "8d", 0.1577, 0.5093, 0.6204]], "relaxed_in": "r²SCAN+rVV10", "starting_structure": "a measured one from the Crystallography Open Database"}, "values": {"electron_mass_mₑ": 1.6, "electron_masses_by_direction_mₑ": {"along b": 0.57, "along a": 20, "along c": "over 50"}, "electron_density_of_states_mass_mₑ": 4.0, "effective_density_of_conduction_states_at_300_K_per_cm3": 2e+20, "conduction_bottom_at": "Γ", "distance_to_the_next_conduction_band_eV": 0.0, "hole_mass_mₑ": 3.7, "hole_masses_by_direction_mₑ": {"along b": 1.9, "along c": 5.4, "along a": 9.8}, "hole_density_of_states_mass_mₑ": 3.7, "effective_density_of_valence_states_at_300_K_per_cm3": 1.8e+20, "valence_top_at": "Γ", "distance_to_the_next_valence_band_eV": 0.0}, "ground_state": {"method": "r²SCAN+rVV10", "program": "our DFT code", "energy_above_hull_meV_per_atom": 0, "magnetic_order_without_4f_moments": "none"}, "notes_on_the_results": {"notes": ["Electrons, whose edge lies at Γ: 0.57 mₑ along b, 20.1 along a and 83 along c, with a harmonic mean of 1.65. Their density-of-states mass, with all bands and valleys, is 3.99 mₑ. At the edge's own wavevector, the next band lies 0.02 eV higher. Among the states within 0.1 eV of the edge, that vertical distance falls to zero."], "on_the_method": {"known_error": "We have no test on bands as narrow as its holes', whose masses depend strongly on the functional, and whose real carriers often hop as small polarons."}}, "run_times": {"this_property": ["Our DFT code, r²SCAN+rVV10 single point with band energies, 5 runs (32 atoms, 12 k-points): from 20 s (bands at 16 k-points) to 2.3 min (bands at 320 k-points) on 16 vCPUs (AMD EPYC), summing to 6.8 min.", "BoltzTraP2, band interpolation and Boltzmann transport (32 atoms, 24 bands, 243 irreducible k-points): 5 s on 4 vCPUs (Intel Xeon).", "Together these used 1.8 vCPU-hours."]}}